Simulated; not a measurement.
{"formula": "Cu2GaAlSe4", "space_group": "I-42m", "property": "surface energy and band edges", "of": {"face": "(1 0 3)", "terminations": ["half a plane of Cu, with Se at 0.37 Å and Ga at 0.78 Å beneath it as cut", "half a plane of Cu, with Se at 0.36 Å and Al at 0.78 Å beneath it as cut"]}, "method": {"name": "r²SCAN on a slab, with HSE06 for the band edges that are marked so", "program": "dft", "known_error": "In our tests on ten faces, ionisation energies were on average 0.4 eV off in HSE06 and 0.8 in r²SCAN, and up to 1.1 and 1.7 too low (MgO), and seven faces' affinities 0.3 and 0.4 eV off on average, and up to 0.9 and 1.2; the surface energy is untested."}, "notes": ["The cut leaves half of one plane on each side, and a face that ends in a whole plane can have very different values.", "The cut breaks 7.2 Cu–Se (2.40 Å), 1.8 Al–Se (2.42 Å) and 1.8 Ga–Se (2.44 Å) bonds per nm², for the two new faces together.", "The slab's two sides differ, so its energy and stress are their means, and any pair of numbers is in the order of the terminations.", "The slab is bare and stoichiometric. A learned potential (PET-OMat) chose its cut and starting positions, from which r²SCAN relaxed it, with its middle held. A reconstruction may have been missed.", "The remaining notes are on the crystal's structure and ground state.", "r²SCAN puts Cu's and Ag's filled d levels too high, so such a compound's gap is typically 0.6 to 1.1 eV too narrow, and can close."], "caution": "Some of these results are doubtful; see the notes after them.", "values": {"mean_surface_energy_J_per_m2": 0.48, "ionisation_energy_eV": [4.92, 5.0], "electron_affinity_eV": [4.3, 4.38], "ionisation_energy_hse06_eV": [5.5, 5.58], "electron_affinity_hse06_eV": [4.13, 4.22], "mean_tensile_surface_stress_averaged_over_directions_N_per_m": 0.3, "outer_atoms_move_out_from_slab_middle_A": [{"Cu": -0.91}, {"Cu": -0.93}]}, "structure": {"cell": {"a": 5.542, "c": 11.294}, "sites": [["Cu", "4d", 0, 0.5, 0.25], ["Ga", "2a", 0, 0, 0], ["Al", "2b", 0, 0, 0.5], ["Se", "8i", 0.2481, 0.2481, 0.3728]], "relaxed_in": "r²SCAN", "starting_structure": "a calculated one from the Alexandria database", "slab": {"atoms": 96, "thickness_A": 18.7, "surface_cell": {"a": 10.42, "b": 11.08, "gamma": 74.6}}}, "ground_state": {"method": "r²SCAN", "program": "dft", "energy_above_hull_meV_per_atom": 13, "magnetic_order": "none"}, "notes_on_the_results": {"notes": ["Relaxing moves Cu atoms by up to 1.1 Å, so the values are of a face that has rearranged, and may no longer end as it was cut.", "Another cut of this face, which the learned potential puts about as low or lower, wasn't calculated to the end or failed a check.", "The remaining notes are on the crystal's structure and ground state.", "Another structure of this formula, one from the Materials Project in space group I-4, lies 12 meV per atom below the crystal."]}, "run_times": {"this_property": ["The learned potential PET-OMat, first guess at the structure, which DFT may not use (8 atoms): 9 s on 4 vCPUs (AMD EPYC).", "The learned potential PET-OMat, screening and relaxations of candidate slabs, 3 runs (at most 128 atoms): from 38 s (1 face) to 4.5 min (13 faces) on 16 vCPUs (AMD EPYC), summing to 6.8 min.", "r²SCAN relaxation in a fixed cell, 6 runs (cell with vacuum): from 23 s (24 atoms, 16 k-points, 5 steps) to 3.5 min (96 atoms, 6 k-points, 6 steps) on 16 vCPUs (AMD EPYC), summing to 8.8 min.", "r²SCAN single point, 11 runs (cell with vacuum): from 28 s (24 atoms, 36 k-points) to 2.3 min (48 atoms, 60 k-points) on 16 vCPUs, summing to 14 min.", "r²SCAN single point, 6 runs: from 13 s (8 atoms, 6×6×6 k-mesh) to 3.0 min (8 atoms, 1,260 k-points) on 4 vCPUs (AMD EPYC), summing to 5.8 min.", "r²SCAN single point with band energies, 3 runs (cell with vacuum): from 67 s (32 atoms, 36 k-points, bands at 28 k-points) to 5.3 min (96 atoms, 9 k-points, bands at 14 k-points) on 16 vCPUs (AMD EPYC), summing to 9.5 min.", "r²SCAN single point with band energies, 2 runs (8 atoms, bands at 1 k-point): 10 s (5×5×5 k-mesh) and 12 s (147 k-points) on 4 vCPUs (AMD EPYC).", "HSE06 single point with band energies (8 atoms, 5×5×5 k-mesh, bands at 1 k-point): 45 s on 16 vCPUs (Intel Xeon).", "HSE06 single point, 3 runs (cell with vacuum): from 46 s (24 atoms, 9 k-points) to 4.6 min (48 atoms, 6 k-points) on 16 vCPUs (AMD EPYC), summing to 9.7 min.", "Together these used 14 vCPU-hours.", "These runs were for 4 cuts of its faces together."]}}